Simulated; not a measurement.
{"formula": "Ba2PdCuAl6", "space_group": "R-3m", "property": "relaxed structure and formation energy", "method": {"name": "r²SCAN", "program": "dft", "known_error": "On alloys and other crystals with few anions or none in our tests, it missed measured formation enthalpies by 0.05 eV per atom and volumes by 1.5% on average. Its competing phases and elements may have used any of our builds. Put on one zero, their energies agreed within 0.13 meV per atom in nine of ten, but about one magnetic run in fifty ended in another state."}, "notes": ["A learned potential took the relaxation's first steps, and DFT finished it. No distortion of lower symmetry was looked for, except any that an order of spins or orbitals brings, so the crystal may be unstable against one.", "The hull is built from a list of measured and predicted phases of these elements, in the same method. Most of those were relaxed by a learned potential and then loosely by DFT, which in a few left the potential's cell as it was.", "In our tests the cohesive energies of 22 transition metals missed by 0.4 eV per atom on average, and a compound carries its elements' errors in proportion.", "The states at the Fermi level are averaged over about 0.1 eV.", "The formation energy is relative to bcc Ba, fcc Pd (ferromagnetic in r²SCAN, unlike the real metal; the moments lower that metal by about 10 meV per Pd atom), fcc Cu and fcc Al.", "Our list of phases has no other structure of this formula, so none was compared."], "values": {"formation_energy_eV_per_atom": -0.381, "energy_above_hull_meV_per_atom": 63, "cohesive_energy_eV_per_atom": 3.74, "band_gap_eV": 0.0, "states_at_fermi_level_per_eV_per_atom": 0.26, "unenhanced_sommerfeld_coefficient_mJ_per_K2_per_mol_of_atoms": 0.61, "density_g_per_cm3": 4.42, "volume_Å3_per_atom": 22.76, "magnetic_order": "none", "dimensions_of_bonding": 3, "is_polar": false, "nearest_neighbours_Å": {"Pd–Al": 2.48, "Cu–Al": 2.6, "Ba–Al": 3.56}, "neighbours": {"Ba": "12 Al (3 at 3.56, 3 at 3.60 and 6 at 3.65 Å), 1 Pd at 3.63 Å, 3 Cu at 3.88 Å and 3 Ba at 4.04 Å", "Pd": "6 Al at 2.48 Å and 2 Ba at 3.63 Å", "Cu": "6 Al at 2.60 Å and 6 Ba at 3.88 Å [icosahedron]", "Al": "1 Pd at 2.48 Å, 1 Cu at 2.60 Å, 4 Al (2 at 2.61 and 2 at 2.91 Å) and 4 Ba (1 at 3.56, 1 at 3.60 and 2 at 3.65 Å)"}, "lowest_mixture_of_other_formulas": [{"formula": "BaPd2Al5", "space_group": "Immm", "share_of_atoms": 0.4, "formation_energy_eV_per_atom": -0.636, "structure_is_from": "OQMD"}, {"formula": "BaCu2Al3", "space_group": "Cmcm", "share_of_atoms": 0.3, "formation_energy_eV_per_atom": -0.336, "structure_is_from": "OQMD"}, {"formula": "Ba21Al40", "space_group": "P31m", "share_of_atoms": 0.277, "formation_energy_eV_per_atom": -0.298, "structure_is_from": "the Materials Project"}, {"formula": "BaAl4", "space_group": "I4/mmm", "share_of_atoms": 0.023, "formation_energy_eV_per_atom": -0.28, "structure_is_from": "the Materials Project"}], "energy_above_that_mixture_meV_per_atom": 63}, "structure": {"cell": {"a": 6.631, "c": 17.929}, "sites": [["Ba", "6c", 0, 0, 0.2023], ["Pd", "3a", 0, 0, 0], ["Cu", "3b", 0, 0, 0.5], ["Al", "18h", 0.1314, 0.8686, 0.6179]], "relaxed_in": "r²SCAN", "before_relaxation": {"source": "a calculated one from the Alexandria database", "space_group": "R-3m", "cell": {"a": 6.672, "c": 18.018}, "sites": [["Ba", "6c", 0, 0, 0.2026], ["Pd", "3a", 0, 0, 0], ["Cu", "3b", 0, 0, 0.5], ["Al", "18h", 0.1315, 0.8685, 0.6177]]}}, "notes_on_the_results": {"notes": ["No moments survive from a start with parallel spins."]}, "run_times": {"relaxation_and_ground_state": ["The learned potential PET-MAD, first guess at the structure, which DFT may not use (10 atoms): 10 s on 4 vCPUs (AMD EPYC).", "r²SCAN single point, 4 runs (10 atoms): from 9 s (162 k-points, light settings) to 17 s (432 k-points) on 4 vCPUs (AMD EPYC), summing to 51 s.", "r²SCAN relaxation (10 atoms, 6×6×6 k-mesh, 6 steps): 14 s on 16 vCPUs (AMD EPYC).", "r²SCAN single point with band energies (10 atoms, 6×6×6 k-mesh, bands at 111 k-points): 7 s on 16 vCPUs (AMD EPYC).", "Together these used 9.7 vCPU-minutes."]}}